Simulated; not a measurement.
{"formula": "V2Mo2Al3", "space_group": "R-3m", "property": "optical response and colour of a metal", "method": {"name": "r²SCAN", "program": "dft", "known_error": "In our tests on 21 metals, its reflectance near 633 nm missed the measured one by 4 percentage points in the median, but by 19 to 28 in copper, TiN and AuAl₂, and in an earlier test by 38 in VN."}, "notes": ["The spectrum is that of independent particles, without local fields or spin–orbit coupling. The free electrons' damping isn't calculated, but taken as 0.1 eV. The transitions between bands are smeared by 0.1 eV, and their lifetimes, which would smooth peaks and dips, are left out.", "A reflectance is a flat surface's at normal incidence, and the colour is that of its mirror reflection in daylight. They and ε are means over polarisations. The film is free-standing and has that mean ε, and the sunlight is AM1.5G. The sphere is far smaller than the wavelength, and a value for a range is a mean over photon energy.", "The lowest plasmon is taken as the first energy at which ε₁ rises through zero with an ε₂ under 2, or under 5 if that zero is sharp. The strongest peak of energy loss can lie far higher. Over 8 eV ε₁ often grazes zero, so the plasmon can be many eV wide, and another zero could have counted. Its energy hasn't been tested against measurement."], "structure": {"cell": {"a": 4.34, "c": 18.604}, "sites": [["V", "6c", 0, 0, 0.286], ["Mo", "6c", 0, 0, 0.4238], ["Al", "3a", 0, 0, 0], ["Al", "6c", 0, 0, 0.1447]], "relaxed_in": "r²SCAN", "starting_structure": "a calculated one from the Alexandria database"}, "values": {"unscreened_plasma_energy_of_free_electrons_eV": 3.28, "least_unscreened_plasma_energy_over_polarisations_eV": 2.67, "polarisation_of_plasmon_and_onset": "across c", "lowest_plasmon_eV": 19.79, "interband_onset_eV": null, "reflectance_percent": {"450 nm": 53, "550 nm": 60, "633 nm": 56, "650 nm": 56}, "permittivity_at_633_nm": {"ε1": 4.2, "ε2": 27}, "interband_ε2": {"0.5 eV": 27, "0.75 eV": 54, "1 eV": 45, "1.25 eV": 43, "1.5 eV": 36, "2 eV": 27, "3 eV": 20, "5 eV": 11}, "colour_CIELAB": {"L*": 81, "a*": -3, "b*": 5, "C*": 6}, "sunlight_absorbed_by_an_opaque_piece_percent": 40, "daylight_through_a_10_nm_film_percent": 16, "width_of_hyperbolic_range_eV": 0.0, "absorption_of_a_small_sphere_in_water_um2_per_um3": {"400 to 700 nm": 11, "700 to 1350 nm": 3.7}, "mean_interband_ε2_from_800_to_2500_nm": 43}, "ground_state": {"method": "r²SCAN", "program": "dft", "energy_above_hull_meV_per_atom": 83, "magnetic_order": "none"}, "notes_on_the_results": {"notes": ["The free electrons' plasma energy is 3.28 eV (3.5 across c and 2.7 along c). The plasmon is given for light polarised across c, where the crystal conducts best. That polarisation's ε₁ first rises through zero at 0.55 eV, but with an ε₂ of 38 that is too damped to count as a plasmon. The lowest zero that is sharp, or has little loss, is the plasmon at 19.79 eV.", "Up to 8 eV, the mean ε₂ of the transitions between bands has a local peak of 55 at 0.8 eV. For light polarised across c, the ε₂ of the transitions between bands is already over 1 at 0.3 eV, the lowest energy that is looked at, so no onset is given. A clear window, in which it stays under 1 just above the plasmon, is looked for only where the plasmon lies under 5 eV.", "The absorption of a small sphere of it in water has no strong, clear peak between 0.5 and 5 eV, but rises to 46 μm² per μm³ by 5 eV. The sphere's plasmon needs ε₁ near −3.5 and a small ε₂.", "From 2.45 eV to 3.03 eV, ε₁ is negative for one polarisation and positive for another, and that is the widest of several such stretches. But to count as hyperbolic it has to be larger in size than ε₂ in both, and no such range is 0.05 eV wide. Within that stretch it comes nearest at 2.61 eV, where ε is 3.5 + 19i across c and −3.2 + 17i along c."]}, "run_times": {"this_property": ["r²SCAN single point with independent-particle optics (7 atoms, 700 k-points, 175-point k-mesh for the optics, 84 bands, k·p interpolation between the k-points): 59 s on 4 vCPUs (Intel Xeon)."]}}